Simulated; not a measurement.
{"formula": "C11H14OS", "space_group": "P-1", "property": "refractive index and optical absorption", "method": {"name": "r²SCAN+rVV10 by independent particles, moved to HSE06's gap, without excitons, local fields, phonons or spin–orbit coupling", "program": "dft", "known_error": "In our tests on three crystals of molecules or rare-gas atoms the refractive index was 6 to 9% too high, partly because their relaxed cells are denser than the measured ones."}, "notes": ["Local fields, which are strong in a molecule or a molecular ion, would lower the index most along its bonds, and can halve the birefringence, though they hardly changed a carbonate's.", "The onsets rest on HSE06's gap, which is too narrow in such crystals, and leave out excitons, which lower a real edge and so take back much of that error, or reverse it. In our two tests, that gap lay 0.3 and 0.4 eV above the measured edge of absorption.", "Coordinates of k are in the reciprocal axes of the conventional cell.", "The remaining notes are on the crystal's structure and ground state.", "In a crystal of molecules, the gap in r²SCAN+rVV10 was typically 35 to 45% narrower than by G₀W₀ in our tests."], "values": {"refractive_index_at_long_wavelengths": 1.76, "electronic_permittivity": 3.08, "refractive_index_at_589_nm": 1.8, "refractive_index_at_589_nm_by_polarisation": {"along a": 1.59, "at 39° from c": 1.84, "at 48° from b": 1.95}, "birefringence_at_long_wavelengths": 0.314, "birefringence_at_589_nm": 0.361, "abbe_number": 24, "onset_of_direct_absorption_at_1_per_μm_eV": 4.24, "onset_above_band_gap_eV": 0.1, "onset_of_direct_absorption_at_10_per_μm_eV": 4.52, "direct_absorption_at_589_nm_per_μm": 0, "efficiency_of_an_ideal_solar_cell_0.5_μm_thick_by_direct_absorption_percent": 0.0}, "structure": {"cell": {"a": 6.934, "b": 7.101, "c": 11.488, "alpha": 87.89, "beta": 80.37, "gamma": 61.31}, "sites": [["C", "2i", -0.0033, 0.271, 0.4235], ["C", "2i", 0.0932, 0.2055, 0.1997], ["C", "2i", 0.1087, 0.1116, 0.3198], ["C", "2i", 0.2079, 0.0331, 0.1006], ["C", "2i", 0.2254, 0.2147, 0.701], ["C", "2i", 0.3177, 0.9394, 0.8572], ["C", "2i", 0.3245, 0.987, 0.7367], ["C", "2i", 0.4155, 0.7253, 0.8887], ["C", "2i", 0.4255, 0.8174, 0.6517], ["C", "2i", 0.4777, 0.3958, 0.317], ["C", "2i", 0.4822, 0.4408, 0.1981], ["H", "2i", 0.0183, 0.8078, 0.495], ["H", "2i", 0.0838, 0.6919, 0.8053], ["H", "2i", 0.044, 0.3007, 0.7299], ["H", "2i", 0.0971, 0.35, 0.4295], ["H", "2i", 0.1674, 0.6039, 0.5906], ["H", "2i", 0.1299, 0.9305, 0.1059], ["H", "2i", 0.1659, 0.3136, 0.1948], ["H", "2i", 0.2594, 0.2207, 0.6053], ["H", "2i", 0.2948, 0.3017, 0.7405], ["H", "2i", 0.3845, 0.9346, 0.1056], ["H", "2i", 0.4125, 0.6869, 0.9807], ["H", "2i", 0.3995, 0.527, 0.3836], ["H", "2i", 0.4061, 0.6069, 0.174], ["H", "2i", 0.4257, 0.8551, 0.5591], ["O", "2i", 0.2094, 0.9186, 0.3315], ["S", "2i", 0.1815, 0.1606, 0.9606]], "relaxed_in": "r²SCAN+rVV10", "starting_structure": "a measured one from the Crystallography Open Database"}, "ground_state": {"method": "r²SCAN+rVV10", "program": "dft", "energy_above_hull_meV_per_atom": 120, "magnetic_order": "none"}, "notes_on_the_results": {"notes": ["Every transition is moved up by 0.79 eV, which makes the least direct gap 4.24 eV, as in HSE06. The band gap in HSE06 is 4.14 eV, and without phonons nothing is absorbed between the two.", "The transition across r²SCAN+rVV10's least direct gap, at the zone-boundary point k = (0, 0.5, 0), is forbidden or nearly so: its Kane energy 2|p|²/m is under 0.01 eV. The first transition at that point whose mean Kane energy is 1 eV or more lies 0.66 eV higher.", "Some polarisation reaches 1 per μm at 4.24 eV, and at 4.47 eV all of them do, a spread of 0.23 eV. The first polarisation lies at 29° from c and the last at 11° from a, 89° apart.", "Up to 11 eV, the mean ε₂, smoothed by 0.1 eV, has 5 peaks, of which the lowest in energy and the most prominent are 4.2 at 4.9 eV, 2.9 at 6.2 eV, 2.2 at 8.1 eV and 2.8 at 8.7 eV.", "The remaining notes are on the crystal's structure and ground state.", "Its volume ends 9% smaller than in the measured structure from which it began. The calculation leaves out thermal and zero-point expansion."]}, "run_times": {"this_property": ["HSE06 single point with band energies (54 atoms, 18 k-points, bands at 6 k-points): 28 s on 16 vCPUs (AMD EPYC).", "r²SCAN+rVV10 single point with independent-particle optics (54 atoms, 40 k-points, 194 bands, k·p interpolation between the k-points): 40 s on 16 vCPUs (AMD EPYC).", "r²SCAN+rVV10 single point with independent-particle optics (54 atoms, 40 k-points, 1 k-point for the optics, 74 empty bands): 23 s on 16 vCPUs (AMD EPYC).", "Together these used 24 vCPU-minutes."]}}